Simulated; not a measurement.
{"formula": "AlF3", "space_group": "P4/nmm", "property": "band gap", "method": {"name": "HSE06, without phonons or spin–orbit coupling, but for the values that name the coupling", "program": "dft"}, "notes": ["The remaining notes are on the crystal's structure and ground state.", "A real form can lie above another if it is made at high pressure or temperature. DFT can also misrank two forms, as r²SCAN puts rutile above anatase, and hcp Co above bcc."], "structure": {"origin_choice": 2, "cell": {"a": 10.2, "c": 7.188}, "sites": [["Al", "2c", 0.25, 0.25, 0.0907], ["Al", "2c", 0.25, 0.25, 0.5876], ["Al", "4d", 0, 0, 0], ["Al", "8i", 0.25, 0.5864, 0.6715], ["F", "2c", 0.25, 0.25, 0.3378], ["F", "2c", 0.25, 0.25, 0.8412], ["F", "4f", 0.75, 0.25, 0.2448], ["F", "8h", 0.1267, 0.8733, 0.5], ["F", "8i", 0.25, 0.0764, 0.5887], ["F", "8j", 0.1212, 0.1212, 0.0909], ["F", "16k", 0.0516, 0.6225, 0.1629]], "relaxed_in": "r²SCAN", "starting_structure": "a measured one from the Crystallography Open Database"}, "values": {"band_gap_eV": 10.03, "gap_type": "direct", "valence_top_at": "Γ", "conduction_bottom_at": "Γ", "least_direct_gap_eV": 10.03, "band_gap_with_spin_orbit_eV": 10.03}, "measured": ["Measured on AlF3 (R-3c): band gap 11.0 eV (approximate value)."], "ground_state": {"method": "r²SCAN", "program": "dft", "energy_above_hull_meV_per_atom": 23, "band_gap_eV": 8.61, "magnetic_order": "none"}, "notes_on_the_results": {"notes": ["Spin–orbit coupling doesn't change the gap in r²SCAN on this structure, and so is taken not to change HSE06's.", "The remaining notes are on the crystal's structure and ground state.", "The crystal lies 23 meV per atom above another structure of this formula, a measured one (COD 1000467) in space group R-3c."], "on_the_method": {"known_error": "In our tests on 19 halides to which it gave over 6 eV, HSE06 was 2 eV narrower than the measured gap on average."}}, "run_times": {"this_property": ["HSE06 single point with band energies (64 atoms, 8 k-points, bands at 2 k-points): 57 s on 32 vCPUs (AMD EPYC).", "r²SCAN+SOC single point with band energies (64 atoms, 16 k-points, with a search for the band edges over many further k-points): 50 s on 16 vCPUs (AMD EPYC).", "Together these used 44 vCPU-minutes.", "Of these, the runs added for a study of the band edges with spin–orbit coupling (methods run: r²SCAN+SOC) used 13 vCPU-minutes.", "A calculation may also rest on runs that weren't added for it."]}}